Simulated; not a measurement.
{"reaction": "CuCp(SMe2) → CuCp + Me2S", "what": "Loss of SMe2 from (cyclopentadienyl)(dimethyl sulfide)copper as a neutral molecule, in the gas", "ligands": {"Cp": "cyclopentadienyl", "SMe2": "dimethyl sulfide"}, "about": "Each species is calculated as one uncharged molecule in vacuum, in its lowest form found, whatever its form in a real solid, liquid or vapour. Molecules are chosen to fill series, and some have never been made.", "series": ["Loss of L from CuCpL as a neutral molecule, in the gas", "Loss of SMe2 from Cu(SMe2)Z as a neutral molecule, in the gas"], "method": {"program": "The DFT code, in Gaussian basis sets, with all electrons and scalar relativity (X2C).", "structures": "Shapes, conformers and spins were searched with the learned potential OrbMol-v2. The lowest few of each spin were then relaxed in PBE0-D3(BJ), which also gave the harmonic vibrations. That used x2c-TZVPPall on C and H, and the energies' basis on other atoms.", "energies": "Single points on those structures, each with a search for lower electronic states, in x2c-TZVPPall (quadruple zeta from K on) with added diffuse functions, and with no counterpoise correction. Open shells are unrestricted, and so is a singlet where that lowers it. Each species has the spin that is lowest in ωB97M-V, which is the main method. ωB97M(2) is a double hybrid. Its second-order term can fail badly for a partly filled d shell, above all in the first row.", "CCSD(T)": "On restricted Hartree–Fock orbitals, in x2c-TZVPPall, plus MP2's change on going to x2c-QZVPPall with added diffuse functions. Hf to Hg instead have cc-pwCVTZ-PP and cc-pwCVQZ-PP, with core potentials. The valence is correlated, with any shells just under it, and the rest is frozen. It isn't extrapolated to a complete basis.", "thermal_terms": "An ideal gas at 1 bar, of rigid rotors with PBE0-D3(BJ)'s unscaled harmonic vibrations. The entropy of modes under about 100 cm⁻¹ is damped by Grimme's formula. Only one conformer counts, so entropies and free energies of floppy molecules are rough. All the methods share these terms, and the spin–orbit shift.", "charges_and_bond_orders": "Intrinsic charges and spin populations come from the DFT code's own form of intrinsic atomic orbitals, and bond orders are Wiberg–Mayer indices in similar orbitals.", "spin_orbit_coupling": "Only degenerate radicals' first-order lowering is counted, from their PBE0 orbitals, or for a free atom from the DFT code's built-in PBE atom."}, "check_against_measurements": "On 25 measured binding enthalpies of neutral ligands (mostly CO on transition metals, and amines and ethers on group 13), ωB97M-V is off by a mean of 13 kJ/mol (12%), and misses the marks that were set beforehand. Its changes between like molecules are 52% off, and 23 of the 27 clear ones have the right sign. The other methods' mean errors are PBE0-D3(BJ) 14% (a miss), r²SCAN-D4 17% (a miss), ωB97M(2) 27% (a miss), CCSD(T) 9.9% on 18. CCSD(T)'s leaves out 2 cases with a free Cu atom or opposed spins, withheld by a rule made after this check showed that such values can be far off.", "check_of_the_search": "Of 139 random reactions that were searched again, with 2.5 times the effort and other random starts, 0 of 263 species and 2 of 32 saddles came out over 4 kJ/mol lower. The largest fall in a barrier was 41 kJ/mol (13%). The reaction enthalpies moved by a mean of 0.1 kJ/mol (0.04%). That leaves out 1 whose repeat hadn't ended.", "products_less_reactants": {"enthalpy_at_298_K_kJ_per_mol": {"ωB97M-V": 150.7, "PBE0-D3(BJ)": 164.2, "r²SCAN-D4": 193.3, "ωB97M(2)": 181.9, "CCSD(T)": 173.3}, "agreement": "The 5 values agree on its sign. They span 43 kJ/mol, or 28% of ωB97M-V's.", "its_parts_kJ_per_mol": {"ωB97M-V electronic energy": 157.6, "spin–orbit shift": 0.0, "PBE0-D3(BJ) zero-point energy": -6.0, "heating to 298 K": -1.0}, "PBE0-D3(BJ)_entropy_at_298_K_J_per_mol_K": 141, "ωB97M-V_Gibbs_energy_at_1_bar_kJ_per_mol": {"298 K": 109, "500 K": 78, "700 K": 47}, "D3(BJ)_dispersion's_part_of_PBE0's_value_kJ_per_mol": 13.8}, "the_broken_bond_in_PBE0-D3(BJ)": {"ligand": "SMe2", "distances_Å": {"Cu–S": 2.123}, "bond_order": 0.48, "relaxed_force_constant_N_per_m": 156, "ligand's_intrinsic_charge_e": 0.17, "ligand's_Bader_charge_e": 0.12, "electronic_energy_to_part_the_unrelaxed_fragments_kJ_per_mol": 174, "their_relaxation_afterwards_kJ_per_mol": {"the rest": -2, "the ligand": -1}}, "ceilings_on_the_rate": {"method": "A rough ceiling, as no path was searched: the equilibrium constant, times the rate at which the two products would rejoin if every collision of hard spheres 5 Å across did so, and at most kT/h. A barrier to rejoining, a change of spin or the need to line up makes the real rate lower, perhaps by powers of ten. It's the forward rate alone, in the high-pressure limit, so a small molecule at a reactor's pressure can be far slower, and a surface far faster. The rates aren't checked against measurements, and an error of 10 kJ/mol changes one 8-fold at 300 °C. The methods share their entropies, whose error can be tenfold too, and isn't in the spread.", "200 °C": {"log10_of_the_rate_per_s": {"ωB97M-V": 0.8, "PBE0-D3(BJ)": -0.7, "r²SCAN-D4": -3.9, "ωB97M(2)": -2.7, "CCSD(T)": -1.7}, "spread_across_methods_in_powers_of_ten": 4.7, "in_ωB97M-V": {"set_by": "the products' parting", "ΔH_kJ_per_mol": 148, "log10_of_the_prefactor_of_exp(−ΔH/RT)_per_s": 17.1}}, "300 °C": {"log10_of_the_rate_per_s": {"ωB97M-V": 3.7, "PBE0-D3(BJ)": 2.4, "r²SCAN-D4": -0.2, "ωB97M(2)": 0.8, "CCSD(T)": 1.6}, "spread_across_methods_in_powers_of_ten": 3.9, "in_ωB97M-V": {"set_by": "the products' parting", "ΔH_kJ_per_mol": 147, "log10_of_the_prefactor_of_exp(−ΔH/RT)_per_s": 17.0}}, "400 °C": {"log10_of_the_rate_per_s": {"ωB97M-V": 5.7, "PBE0-D3(BJ)": 4.7, "r²SCAN-D4": 2.4, "ωB97M(2)": 3.3, "CCSD(T)": 4.0}, "spread_across_methods_in_powers_of_ten": 3.3, "in_ωB97M-V": {"set_by": "the products' parting", "ΔH_kJ_per_mol": 145, "log10_of_the_prefactor_of_exp(−ΔH/RT)_per_s": 17.0}}}, "species": [{"species": "CuCp(SMe2)", "name": "(cyclopentadienyl)(dimethyl sulfide)copper", "formula": "C7H11CuS", "spin": "singlet", "starts_relaxed": {"by the learned potential": 48, "by DFT, until clearly higher": 1}, "in_PBE0-D3(BJ)": {"bonds_to_the_centre": [{"ligand": "Cp", "count": 1, "binds": "by 5 of its 5 possible donor atoms", "distances_Å": {"Cu–C": [2.161, 2.167, 2.2, 2.213, 2.238]}, "sum_of_those_bonds'_orders": 0.53, "ligand's_intrinsic_charge_e": -0.89}, {"ligand": "SMe2", "count": 1, "distances_Å": {"Cu–S": 2.123}, "bond_order": 0.48, "relaxed_force_constant_N_per_m": 156, "ligand's_intrinsic_charge_e": 0.17}], "angles_degrees": {"Cp–Cu–S": [174]}, "centre's_charge_e": {"intrinsic": 0.71, "Bader": 0.45}, "dipole_moment_D": 4.89, "highest_filled_level_eV": -5.31, "orbital_gap_eV": 4.88, "zero_point_energy_kJ_per_mol": 421.2, "entropy_at_298_K_J_per_mol_K": 445, "strongest_harmonic_infrared_bands_[cm⁻¹,km/mol]": [[783, 146], [994, 27], [1026, 42], [1463, 27], [3058, 38]], "atoms_Å": "Cu 0.000 0.000 0.000; C 1.278 1.262 1.293; C 2.068 0.535 0.364; C 1.697 0.949 -0.942; C 0.676 1.928 -0.816; C 0.423 2.124 0.564; H 1.340 1.191 2.369; H 2.841 -0.177 0.609; H 2.137 0.605 -1.866; H 0.202 2.455 -1.629; H -0.285 2.820 0.986; C -2.106 -1.629 1.709; S -1.559 -1.441 0.002; C -3.022 -0.641 -0.681; H -1.285 -2.086 2.257; H -2.335 -0.658 2.146; H -2.978 -2.282 1.743; H -2.814 -0.438 -1.730; H -3.220 0.298 -0.165; H -3.877 -1.312 -0.601"}}, {"species": "CuCp", "name": "(cyclopentadienyl)copper", "formula": "C5H5Cu", "spin": "singlet", "spins_tried": ["singlet", "triplet"], "starts_relaxed": {"by the learned potential": 30, "by DFT, until clearly higher": 2}, "in_PBE0-D3(BJ)": {"bonds_to_the_centre": [{"ligand": "Cp", "count": 1, "binds": "by 5 of its 5 possible donor atoms", "distances_Å": {"Cu–C": [2.158, 2.158, 2.158, 2.159, 2.159]}, "sum_of_those_bonds'_orders": 0.66, "ligand's_intrinsic_charge_e": -0.9}], "centre's_charge_e": {"intrinsic": 0.89, "Bader": 0.54}, "dipole_moment_D": 2.35, "highest_filled_level_eV": -5.68, "orbital_gap_eV": 3.53, "zero_point_energy_kJ_per_mol": 216.4, "entropy_at_298_K_J_per_mol_K": 303, "strongest_harmonic_infrared_bands_[cm⁻¹,km/mol]": [[305, 9], [762, 11], [784, 159], [1019, 61], [3254, 8]], "atoms_Å": "Cu 0.000 0.000 0.000; C 1.941 -0.126 0.936; C 1.049 -1.031 1.579; C 0.610 -1.978 0.611; C 1.230 -1.658 -0.630; C 2.053 -0.514 -0.429; H 2.477 0.681 1.412; H 0.791 -1.030 2.627; H -0.038 -2.820 0.797; H 1.134 -2.216 -1.549; H 2.689 -0.052 -1.169"}}, {"species": "Me2S", "name": "dimethyl sulfide", "formula": "C2H6S", "smiles": "CSC", "spin": "singlet"}], "run_times": ["search over shapes, conformers and spins, with the learned potential OrbMol-v2, 3 runs (9 to 20 atoms): 14 to 82 s each on 4 vCPUs (AMD EPYC, Intel Xeon).", "PBE0-D3(BJ) relaxations and vibrations, in the DFT code (20 atoms): 250 s on 8 vCPUs (AMD EPYC).", "single points in four functionals, with PBE0's charges and bond orders, in the DFT code (20 atoms): 127 s on 8 vCPUs (AMD EPYC).", "PBE0-D3(BJ) relaxations and vibrations, in the DFT code, 2 runs (9 to 11 atoms): 12 to 204 s each on 4 vCPUs (AMD EPYC).", "single points in four functionals, with PBE0's charges and bond orders, in the DFT code, 2 runs (9 to 11 atoms): 29 to 638 s each on 4 vCPUs (AMD EPYC).", "CCSD(T) in a triple-zeta basis, and MP2 in a quadruple-zeta one, in the DFT code (20 atoms): 459 s on 32 vCPUs (AMD EPYC).", "CCSD(T) in a triple-zeta basis, and MP2 in a quadruple-zeta one, in the DFT code (11 atoms): 72 s on 16 vCPUs (AMD EPYC).", "CCSD(T) in a triple-zeta basis, and MP2 in a quadruple-zeta one, in the DFT code (9 atoms): 10 s on 8 vCPUs (AMD EPYC).", "PBE0-D3(BJ) single points of the two unrelaxed fragments, in the DFT code (11 atoms): 20 s on 8 vCPUs (AMD EPYC)."]}